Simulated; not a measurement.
{"formula": "Na7In3Se8", "space_group": "P-1", "property": "band gap under pressure", "method": {"name": "r²SCAN+rVV10, from cells of slightly less and more volume with the shape and atoms relaxed, at 0 K", "program": "dft", "known_error": "In our tests of r²SCAN on nine mostly stiff crystals without moments, the gap's dE/d ln V was on average 1.0 eV from the measured one and its dE/dP 7 meV per GPa, though a soft crystal's error per GPa can be many times that."}, "notes": ["The remaining notes are on the crystal's structure and ground state.", "The gap in r²SCAN+rVV10 is typically 20 to 30% too narrow, by our tests."], "caution": "Some of these results are doubtful; see the notes after them.", "structure": {"cell": {"a": 6.619, "b": 10.401, "c": 13.484, "alpha": 91.66, "beta": 90.17, "gamma": 90.33}, "sites": [["Na", "2i", 0.0163, 0.3771, 0.134], ["Na", "2i", 0.0215, 0.1401, 0.3762], ["Na", "2i", 0.2201, 0.89, 0.2263], ["Na", "2i", 0.2324, 0.3855, 0.7342], ["Na", "2i", 0.249, 0.6371, 0.4801], ["Na", "2i", 0.2421, 0.129, 0.983], ["Na", "2i", 0.3499, 0.3732, 0.3214], ["In", "2i", 0.3626, 0.6179, 0.0662], ["In", "2i", 0.3643, 0.1128, 0.5737], ["In", "2i", 0.372, 0.8447, 0.8055], ["Se", "2i", 0.2272, 0.6615, 0.6962], ["Se", "2i", 0.2393, 0.6148, 0.2444], ["Se", "2i", 0.242, 0.8344, 0.9924], ["Se", "2i", 0.2432, 0.3337, 0.5228], ["Se", "2i", 0.247, 0.0774, 0.7567], ["Se", "2i", 0.2458, 0.1572, 0.1931], ["Se", "2i", 0.2465, 0.9222, 0.4525], ["Se", "2i", 0.2472, 0.4185, 0.9532]], "relaxed_in": "r²SCAN+rVV10", "starting_structure": "a measured one from the Crystallography Open Database"}, "values": {"gap_slope_with_pressure_meV_per_GPa": -17.3, "gap_slope_with_log_volume_eV": 0.42, "least_direct_gap_slope_with_log_volume_eV": 0.42, "hydrostatic_bulk_modulus_GPa": 24.6}, "ground_state": {"method": "r²SCAN+rVV10", "program": "dft", "energy_above_hull_meV_per_atom": 1, "band_gap_eV": 1.68, "magnetic_order": "none"}, "notes_on_the_results": {"notes": ["With 2% less and more volume (steps of 0.02 in ln V), and the shape and atoms relaxed, the pressure changes by +0.52 and −0.47 GPa, which is a bulk modulus of 24.6 GPa. Each 1% of volume changes a by 0.61%, b by 0.23% and c by 0.16%, and the angles too.", "The r²SCAN+rVV10 gap changes by −8 meV when squeezed and by +9 meV when stretched, so dE/d ln V is 0.42 eV and dE/dP is −17.3 meV per GPa.", "The gap stays direct, so the least direct gap has nearly the same slope.", "A slope of under 1 eV in the volume is within the method's error, so even its sign is unsure."]}, "run_times": {"this_property": ["r²SCAN+rVV10 relaxation in a fixed cell, 9 runs (36 atoms, 48 k-points): from 89 s (5 steps) to 2.9 min (4 steps) on 16 vCPUs (Intel Xeon), summing to 18 min.", "r²SCAN+rVV10 single point with band energies, 3 runs (36 atoms, 12 k-points, bands at 52 k-points): 43 to 79 s each on 16 vCPUs (Intel Xeon), summing to 2.8 min.", "Together these used 5.5 vCPU-hours."]}}